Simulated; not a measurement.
{"material": "amorphous SiO₂/largely crystalline HfO₂ with an oxide layer of 50% Dy and 50% Gd", "family": "dipole layers between amorphous silica and largely crystalline hafnia", "design": {"dopant": "Dy", "codopant": "Gd", "share": 50}, "added_cations_1e14_per_cm2": {"Dy": 3.63, "Gd": 3.63}, "method": "Learned potentials made this structure. NEP89 quenched the two films, and PET-MAD relaxed them, and then, with every mass set to 25 u, melted the middle of the stack at 5000 K, held it at 3200 K for 4.5 ps, cooled it to 1400 K in 9 ps and then to 100 K, and relaxed it. r²SCAN in VASP at 420 eV (PAW, Γ point, dipole correction) then relaxed it for up to 12 steps, towards 0.12 eV/Å. Atoms tagged 0 stayed where the potentials put them, and those tagged 2 moved as one body. A threshold shift is the vacuum step of a blank, which is the same stack with a layer of HfO₂, less this stack's. The learned potential is poor for open 4f shells, so it melted Y in place of Dy, and only the DFT relaxation tells the two apart. There Dy is trivalent, with its 4f electrons held in the core, so their levels are left out of the gap. The learned potential is poor for open 4f shells, so it melted Y in place of Gd, and only the DFT relaxation tells the two apart. There Gd is trivalent, with its 4f electrons held in the core, so their levels are left out of the gap. Our DFT code has no PAW file of Eu, Gd or Yb with 4f in the core, so VASP calculated these cells. The undoped ones are our DFT code's.", "check_against_measurements": "This method missed its check: for six elements, differences between mean shifts were 0.32 V off, where 0.25 was allowed and predicting no change gives 0.44. That supports a large change's direction, and not its size. The other quantities are unchecked. Measured with Dy alone, in other stacks: about −0.25 V from a 1 nm cap, of which an unknown share reached the interface (Van Elshocht et al., Journal of Vacuum Science and Technology B 27, 209, 2009). Measured with Gd alone, in other stacks: about −0.35 V from a cap of unknown dose, though +0.11 V without the gate's silicon overlayer (Caraveo-Frescas et al., Applied Physics Letters, 2012).", "limits": "There is no silicon channel, gate metal or fixed charge, and the layer was put at the interface by hand. The potentials have no explicit long-range electrostatics. PET-MAD's energies favour large dipoles more than r²SCAN's do, so it probably exaggerates differences between layers. The slab's free faces can set its gap. The melt's height is fixed by an assumed volume for each oxide, which the added thickness mostly repeats.", "note": "This is one small glass. Its step scatters from glass to glass by 0.6 to 1.2 V, depending on the layer, so only the mean of many is a prediction. A state's shares are of its weight inside VASP's PAW spheres, and another division would give other shares.", "caution": "Some of these results are doubtful; see the notes after them.", "zero_of_the_shifts": "The blank only adds HfO₂ to HfO₂, which should shift nothing, yet its vacuum step lies 0.26 ± 0.05 V from that of the stack with no layer, for an unknown cause. So the zero of these shifts is unsure by about that much, and those from the blank were mostly more negative than the measured ones.", "threshold_shift_of_all_cells_V": {"mean": -0.397, "standard_error": 0.07, "cells": 128, "mean_from_the_stack_with_no_layer": -0.133}, "r2SCAN": {"vacuum_step_hafnia_less_silica_eV": -1.912, "slab_gap_eV": 4.181, "highest_filled_state_shares": {"O": 0.93, "Si": 0.01, "Hf": 0.0, "Gd": 0.0, "Dy": 0.06}, "lowest_empty_state_shares": {"O": 0.18, "Si": 0.0, "Hf": 0.51, "Gd": 0.2, "Dy": 0.1}, "threshold_shift_V": 0.45, "largest_force_left_eV_per_angstrom": 1.039, "dopants": {"Dy": {"effective_coordination_number": 5.03, "oxygen_bond_angstrom": 2.243, "share_of_its_oxygens_on_Si": 0.55, "share_of_its_oxygens_on_Hf": 0.5}, "Gd": {"effective_coordination_number": 4.77, "oxygen_bond_angstrom": 2.263, "share_of_its_oxygens_on_Si": 0.78, "share_of_its_oxygens_on_Hf": 0.17}}, "Si_O_Si_bridges": 38, "oxygens_on_one_Si": 20, "O_O_bonds": 0}, "structure_from_the_learned_potentials": {"cell_angstrom": [10.5, 10.5, 29.0], "elements": "O Si O O O O O O O O O O O Si Si Si O O Si Si O O O O Si Si O Si Si O Si O Si O O O O Si O Si Si O O O Si O O O O O Si O O O O O O O Si O Si O Si O O Si Si Si Si O O O Hf O O Hf Hf O O O O O O O O O O O O Hf O O O Hf O Hf O O O O O O Hf O Hf O O Hf Hf Hf O O Hf O O O Hf Hf O O O O Hf O Hf Hf O Hf O Hf O Hf O O Hf Hf O O O Hf O O O Hf O O Gd O Dy O O O Dy Dy Gd O O O O Dy Gd Gd O O", "tags": "01100111000100001100110111110001100100111000001010010110000111100011001111121122222111212221111211212221112211212222112211212122112221122211121211111111111111111111", "positions_angstrom": [[9.02, 7.674, 6.091], [9.487, 0.248, 16.576], [3.685, 7.228, 10.339], [6.569, 7.898, 8.701], [5.704, 0.952, 7.743], [7.498, 9.554, 13.04], [7.117, 10.261, 10.053], [2.55, 1.913, 9.504], [7.184, 9.766, 6.153], [5.627, 4.313, 5.525], [6.888, 3.154, 7.41], [2.189, 0.655, 12.421], [9.786, 10.264, 6.051], [10.114, 6.482, 6.429], [3.222, 9.884, 6.371], [6.782, 3.162, 5.782], [2.581, 8.52, 12.373], [1.218, 3.554, 11.208], [4.653, 4.762, 6.791], [9.652, 3.538, 6.066], [5.862, 5.983, 10.519], [1.205, 6.205, 10.646], [3.261, 10.345, 7.923], [5.725, 2.712, 9.822], [3.998, 5.584, 14.047], [2.536, 6.258, 9.746], [1.878, 9.88, 10.183], [0.345, 4.943, 11.212], [9.175, 4.836, 8.688], [6.327, 1.685, 5.291], [5.993, 0.391, 6.219], [8.321, 7.212, 13.415], [2.817, 9.835, 11.521], [0.166, 2.249, 5.924], [3.303, 5.57, 6.366], [0.035, 5.352, 12.722], [5.41, 5.811, 7.757], [2.508, 6.942, 6.783], [5.545, 8.009, 12.292], [8.707, 6.49, 14.9], [7.724, 8.928, 9.456], [2.224, 7.022, 8.376], [3.272, 8.268, 6.291], [9.987, 6.098, 8.021], [8.67, 9.215, 6.582], [1.891, 0.118, 5.75], [8.428, 8.198, 10.82], [4.352, 3.371, 7.627], [7.437, 7.21, 15.732], [10.084, 5.055, 5.619], [0.534, 0.724, 6.453], [9.658, 4.551, 10.199], [1.067, 7.062, 6.072], [2.24, 2.512, 14.154], [10.221, 6.871, 15.43], [8.748, 9.251, 8.203], [8.274, 3.358, 5.21], [9.363, 3.619, 7.649], [5.638, 2.512, 8.216], [3.581, 2.877, 11.708], [8.68, 8.562, 12.424], [4.246, 5.691, 12.376], [2.585, 3.227, 10.408], [4.597, 10.316, 5.651], [0.81, 0.624, 8.083], [6.348, 6.304, 8.957], [3.166, 1.858, 12.987], [4.806, 6.909, 11.442], [2.168, 0.381, 8.973], [7.698, 5.417, 8.952], [10.192, 9.025, 12.759], [3.049, 4.658, 9.727], [3.557, 9.472, 16.427], [8.966, 3.754, 17.974], [5.284, 8.576, 17.866], [1.913, 0.734, 23.358], [2.052, 9.777, 19.667], [5.193, 9.498, 15.212], [3.662, 7.133, 23.789], [3.662, 9.94, 23.73], [7.161, 9.942, 23.738], [7.164, 1.883, 23.788], [3.663, 4.69, 23.735], [6.933, 6.054, 19.706], [7.216, 3.537, 19.931], [7.216, 8.749, 20.097], [8.902, 4.737, 21.782], [9.334, 9.589, 17.764], [8.911, 7.458, 21.974], [8.912, 0.736, 23.36], [5.411, 9.985, 21.776], [9.731, 9.883, 15.265], [3.662, 5.864, 19.431], [5.397, 9.63, 19.606], [0.11, 9.029, 20.02], [1.913, 5.985, 23.362], [0.418, 6.094, 19.15], [4.799, 6.816, 14.688], [8.901, 9.986, 21.776], [3.89, 0.478, 19.574], [7.16, 4.692, 23.743], [5.411, 4.736, 21.781], [5.414, 0.735, 23.361], [4.278, 10.328, 11.171], [5.334, 4.716, 19.486], [3.652, 8.629, 20.22], [3.662, 1.881, 23.788], [0.163, 3.321, 22.262], [0.115, 2.498, 18.43], [1.972, 4.96, 19.684], [1.91, 4.732, 21.779], [6.775, 0.525, 18.966], [3.664, 8.57, 22.259], [1.913, 2.206, 21.97], [5.413, 7.458, 21.976], [1.91, 9.981, 21.775], [6.199, 8.186, 14.243], [8.836, 5.1, 19.514], [0.16, 9.94, 23.727], [0.163, 7.133, 23.788], [1.49, 1.175, 19.209], [9.101, 1.433, 19.199], [0.163, 8.57, 22.258], [2.138, 9.192, 15.094], [7.162, 3.326, 22.265], [8.735, 10.064, 19.663], [7.164, 7.134, 23.79], [3.663, 3.322, 22.262], [0.12, 3.686, 20.137], [7.25, 2.327, 18.109], [0.164, 1.881, 23.787], [8.911, 5.987, 23.365], [5.415, 2.208, 21.976], [0.26, 1.294, 16.728], [6.704, 7.011, 17.852], [5.414, 5.986, 23.366], [8.913, 2.21, 21.974], [0.161, 4.691, 23.733], [5.167, 2.892, 18.307], [3.333, 2.106, 18.652], [3.548, 3.426, 20.191], [1.912, 7.455, 21.972], [2.117, 8.856, 17.863], [7.162, 8.575, 22.262], [1.912, 3.594, 18.052], [2.398, 5.673, 14.336], [7.937, 2.787, 14.607], [8.71, 4.869, 14.809], [1.253, 7.643, 13.738], [3.522, 0.929, 16.841], [6.913, 2.511, 12.671], [5.699, 5.434, 17.594], [0.08, 7.684, 17.656], [4.574, 2.45, 15.545], [0.597, 0.5, 14.11], [9.984, 2.351, 14.04], [4.553, 1.363, 13.605], [4.697, 4.16, 14.246], [6.498, 2.834, 16.204], [6.19, 0.446, 11.794], [0.583, 4.163, 14.403], [5.662, 3.848, 11.645], [8.695, 6.653, 18.084], [8.208, 1.224, 16.514]]}, "structure_after_r2SCAN": {"cell_angstrom": [10.5, 10.5, 29.0], "elements": "O Si O O O O O O O O O O O Si Si Si O O Si Si O O O O Si Si O Si Si O Si O Si O O O O Si O Si Si O O O Si O O O O O Si O O O O O O O Si O Si O Si O O Si Si Si Si O O O Hf O O Hf Hf O O O O O O O O O O O O Hf O O O Hf O Hf O O O O O O Hf O Hf O O Hf Hf Hf O O Hf O O O Hf Hf O O O O Hf O Hf Hf O Hf O Hf O Hf O O Hf Hf O O O Hf O O O Hf O O Gd O Dy O O O Dy Dy Gd O O O O Dy Gd Gd O O", "tags": "01100111000100001100110111110001100100111000001010010110000111100011001111121122222111212221111211212221112211212222112211212122112221122211121211111111111111111111", "positions_angstrom": [[9.02, 7.674, 6.091], [9.081, -0.69, 16.267], [3.738, 7.224, 10.256], [6.569, 7.898, 8.701], [5.704, 0.952, 7.743], [7.525, 9.421, 12.97], [7.09, 10.218, 10.016], [2.604, 1.902, 9.456], [7.184, 9.766, 6.153], [5.627, 4.313, 5.525], [6.888, 3.154, 7.41], [2.232, 0.594, 12.567], [9.786, 10.264, 6.051], [10.114, 6.482, 6.429], [3.222, 9.884, 6.371], [6.782, 3.162, 5.782], [2.574, 8.44, 12.261], [1.261, 3.505, 11.125], [4.653, 4.762, 6.791], [9.652, 3.538, 6.066], [5.878, 5.986, 10.526], [1.276, 6.203, 10.713], [3.261, 10.345, 7.923], [5.715, 2.711, 9.812], [4.022, 5.532, 13.985], [2.573, 6.245, 9.727], [1.842, 9.934, 10.216], [0.402, 4.882, 11.182], [9.175, 4.836, 8.688], [6.327, 1.685, 5.291], [5.993, 0.391, 6.219], [8.316, 6.977, 13.168], [2.79, 9.833, 11.54], [0.166, 2.249, 5.924], [3.303, 5.57, 6.366], [0.12, 5.257, 12.703], [5.41, 5.811, 7.757], [2.508, 6.942, 6.783], [5.498, 7.991, 12.307], [8.593, 6.067, 14.538], [7.723, 8.904, 9.423], [2.224, 7.022, 8.376], [3.272, 8.268, 6.291], [9.987, 6.098, 8.021], [8.67, 9.215, 6.582], [1.891, 0.118, 5.75], [8.407, 8.116, 10.735], [4.352, 3.371, 7.627], [7.319, 6.738, 15.41], [10.084, 5.055, 5.619], [0.534, 0.724, 6.453], [9.693, 4.569, 10.184], [1.067, 7.062, 6.072], [2.414, 2.706, 14.097], [10.102, 6.251, 15.203], [8.748, 9.251, 8.203], [8.274, 3.358, 5.21], [9.363, 3.619, 7.649], [5.638, 2.512, 8.216], [3.622, 2.83, 11.675], [8.685, 8.407, 12.332], [4.151, 5.715, 12.329], [2.661, 3.198, 10.37], [4.597, 10.316, 5.651], [0.81, 0.624, 8.083], [6.348, 6.304, 8.957], [3.233, 1.846, 13.002], [4.79, 6.898, 11.414], [2.168, 0.381, 8.973], [7.698, 5.417, 8.952], [10.242, 8.795, 12.571], [3.065, 4.651, 9.688], [3.364, 9.109, 16.196], [8.719, 2.845, 17.607], [5.154, 7.603, 17.5], [1.567, -0.151, 22.934], [1.698, 8.892, 19.19], [5.144, 9.38, 15.195], [3.316, 6.248, 23.366], [3.316, 9.055, 23.306], [6.815, 9.057, 23.314], [6.818, 0.998, 23.364], [3.317, 3.806, 23.312], [6.498, 5.129, 19.108], [6.887, 2.664, 19.547], [6.888, 7.832, 19.739], [8.556, 3.852, 21.358], [8.865, 8.62, 17.392], [8.565, 6.574, 21.55], [8.566, -0.148, 22.936], [5.065, 9.1, 21.353], [9.433, 9.124, 14.895], [3.286, 4.972, 19.12], [5.102, 8.67, 19.174], [-0.226, 8.13, 19.598], [1.567, 5.1, 22.938], [0.045, 5.16, 18.802], [4.727, 6.804, 14.686], [8.555, 9.101, 21.352], [3.599, -0.697, 18.302], [6.814, 3.808, 23.32], [5.065, 3.852, 21.357], [5.068, -0.15, 22.938], [4.248, 10.32, 11.194], [4.931, 3.828, 19.065], [3.32, 7.847, 19.812], [3.316, 0.996, 23.364], [-0.183, 2.436, 21.838], [-0.196, 1.595, 18.061], [1.608, 4.026, 19.3], [1.564, 3.848, 21.356], [6.453, -0.357, 18.707], [3.318, 7.686, 21.835], [1.567, 1.321, 21.547], [5.067, 6.573, 21.553], [1.564, 9.096, 21.351], [6.197, 8.128, 14.202], [8.483, 4.212, 19.084], [-0.186, 9.056, 23.304], [-0.183, 6.248, 23.364], [1.287, 0.331, 18.847], [8.802, 0.53, 18.83], [-0.183, 7.685, 21.834], [2.014, 8.874, 14.845], [6.816, 2.441, 21.841], [8.343, 9.18, 19.283], [6.818, 6.25, 23.367], [3.317, 2.437, 21.838], [-0.179, 2.747, 19.755], [6.972, 1.443, 17.786], [-0.182, 0.997, 23.363], [8.565, 5.102, 22.941], [5.069, 1.324, 21.552], [-0.094, 0.256, 16.52], [6.329, 5.997, 17.228], [5.068, 5.101, 22.942], [8.567, 1.325, 21.55], [-0.185, 3.806, 23.309], [4.847, 2.033, 17.884], [2.981, 1.224, 18.11], [3.21, 2.493, 19.752], [1.566, 6.57, 21.549], [1.679, 8.045, 17.416], [6.816, 7.69, 21.838], [1.558, 2.746, 17.62], [2.444, 5.504, 14.34], [7.968, 2.304, 14.42], [8.447, 4.471, 14.38], [1.244, 7.32, 13.423], [3.054, 0.608, 16.18], [7.05, 2.325, 12.455], [5.069, 4.513, 17.046], [-0.259, 6.837, 17.364], [4.513, 2.637, 15.572], [0.597, 0.012, 14.256], [10.132, 2.024, 14.303], [4.662, 1.445, 13.603], [4.932, 4.201, 14.104], [6.524, 2.385, 16.025], [6.198, 0.365, 11.749], [0.602, 3.981, 14.424], [5.753, 3.797, 11.686], [8.342, 5.658, 17.63], [7.83, 0.315, 16.233]]}, "notes_on_the_results": {"known_limit": "Where our DFT code holds a lanthanide's 4f shell in the core, it uses pslibrary's PAW files with an added f projector. That projector was set by agreement with VASP, so a repeat in VASP isn't wholly independent. "}, "run_times": ["melt and quench of 2 cells with the learned potential PET-MAD, 64 runs (164 atoms): 2,118 to 5,476 s each on 4 vCPUs (AMD EPYC, Intel Xeon).", "r²SCAN relaxation in VASP, 128 runs (164 atoms): 1,031 to 5,583 s each on 16 vCPUs (AMD EPYC, Intel Xeon).", "HSE06 single point in VASP, 4 runs (164 atoms): 1,487 to 2,239 s each on 16 vCPUs (AMD EPYC)."]}